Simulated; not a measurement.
{"what": "Decomposition of Al(CH3CH(CH2)CH3)2(CH3O) in the gas", "formula": "AlC9H21O", "abbreviations": {"CH3CH(CH2)CH3": "isobutyl, bound by its CH2"}, "about": "The first step by which one uncharged molecule falls into two, in the gas, which competes with atomic layer deposition. Routes of several steps, chains of radicals, reactions between molecules and those on surfaces weren't searched, and any of them can be far faster. The molecule is a precursor, a co-reactant or a possible by-product of a cycle that deposits a conductor, and may never have been made. Formulas show which atoms are joined, and no multiple bonds.", "method": {"program": "The DFT code, in Gaussian basis sets, with all electrons and scalar relativity (X2C), but for the values that are marked as in plane waves.", "search": "The learned potential OrbMol-v2 searched each species' shapes, conformers and spins. It also ranked the breaking of every bond outside a ring, and the usual eliminations, in which an atom or group moves through a ring of up to six to another that then leaves. It sought the saddles of up to six with low products. DFT followed the loss of each ligand from a metal, and what the potential found likeliest of the rest. Retro-ene steps, those that break two bonds of a ring, and most within one alkyl group weren't searched.", "structures": "The lowest few forms of each low spin, and the saddles, were relaxed in PBE0-D3(BJ), which also gave the harmonic vibrations. That used x2c-TZVPPall on C and H, and the energies' basis on other atoms.", "energies": "Single points on those structures, each with a search for lower electronic states, in x2c-TZVPPall (quadruple zeta from K on) with added diffuse functions, and with no counterpoise correction. Open shells are unrestricted, and so is a singlet where that lowers it. Each species has the spin that is lowest in ωB97M-V, which is the main method, and a saddle has the molecule's. ωB97M(2) is a double hybrid, which can fail badly for a partly filled d shell.", "CCSD(T)": "On restricted Hartree–Fock orbitals, in x2c-TZVPPall, plus MP2's change on going to x2c-QZVPPall with added diffuse functions. Hf to Hg instead have cc-pwCVTZ-PP and cc-pwCVQZ-PP, with core potentials. The valence is correlated, with any shells just under it. It isn't extrapolated to a complete basis.", "plane_waves": "Four functionals that are used on metals' surfaces are shown for comparison, and enter no rate. They are PAW single points on the same structures and spins, with 10 Å or more between periodic images, and cutoffs centred on 510 or 570 eV. RPBE has no dispersion, and optB88-vdW is close kin to rev-vdW-DF2, so their agreement shows little.", "thermal_terms": "An ideal gas of rigid rotors with unscaled harmonic vibrations, in one conformer. The entropy of modes under about 100 cm⁻¹ is damped by Grimme's formula. All the methods share these terms, and the spin–orbit shift.", "charges_and_bond_orders": "Intrinsic charges come from the DFT code's own form of intrinsic atomic orbitals, and bond orders are Wiberg–Mayer indices in similar orbitals.", "rates": "A channel with a saddle has transition-state theory's rate, with no tunnelling. One without is a rough ceiling, as no path was calculated: the equilibrium constant, times the rate at which its products would rejoin at every collision of hard spheres 5 Å across. That ceiling and kT/h cap every channel. A barrier to rejoining, a change of spin or the need to line up can make the real rate lower by powers of ten. Each is then slowed to 100 Pa of N2 by Lindemann and Hinshelwood's formula, with strong collisions and harmonic states. They're forward rates alone, and an error of 10 kJ/mol changes one 8-fold at 300 °C. The shared entropies' error can be tenfold too, and isn't in the spread."}, "check_against_measurements": "A check on 9 measured activation energies (of β-hydride elimination from alkyls of B, Al and Ga, and of the decay of SiH4, Si2H6 and GeH4) missed its marks, as only 5 gave a saddle in PBE0. With ωB97M-V added for such saddles, 9 of the same cases give one, and ωB97M-V is off by a mean of 10 kJ/mol (6.3%), and most on Si2H6, whose saddle lies under its products. Its changes between like molecules are 83% off, and too few are clear for a verdict. On 36 measured main-group bond enthalpies (nearly all to H, halogens or alkyls, and none of them to Ga or In), ωB97M-V is off by a mean of 10 kJ/mol (3.1%), and passes the marks that were set beforehand. Against 5 measured rates of silanes' and aluminium alkyls' eliminations at high pressure, the rates were off by a mean factor of 18.1 in ωB97M-V, 19.8 in PBE0-D3(BJ) and 86.0 in r²SCAN-D4. As free-energy barriers, in ωB97M-V, 8 differences between them of over 0.2 eV (0.68 on average) were 29% off, and 100% had the right sign. So ωB97M-V missed our pass mark (tenfold, with differences under 50% off and 85% right in sign). No transition metal's rate was checked, nor the slowing at low pressure.", "searched": {"starts_of_the_molecule": 44, "channels_ranked_by_the_learned_potential": 21, "saddles_sought": 6, "saddles_that_it_found": 4}, "channels": [{"reaction": "Al(CH3CH(CH2)CH3)2(CH3O) → Al(CH3CH(CH2)CH3)(CH3O)(CH3) + CH3CHCH2", "how": "C moves from C to Al through a ring of 4 atoms, and the bond between that Al and C breaks", "products_less_the_molecule": {"enthalpy_at_298_K_kJ_per_mol": {"ωB97M-V": 77.6, "PBE0-D3(BJ)": 87.5, "r²SCAN-D4": 76.5, "ωB97M(2)": 78.2, "CCSD(T)": 74.5}, "agreement": "They agree on its sign, and span 13 kJ/mol, or 17% of ωB97M-V's.", "the_same_in_plane_waves": {"rev-vdW-DF2": 71.8, "r²SCAN+rVV10": 79.3, "optB88-vdW": 71.0, "RPBE": 30.3}, "PBE0-D3(BJ)_entropy_at_298_K_and_1_bar_J_per_mol_K": 191}, "saddle": {"notes": "It's the lowest of 40 tries with the learned potential, refined in PBE0-D3(BJ). Only the potential's own saddle, which lies close by, was followed downhill to both sides.", "over_the_molecule": {"enthalpy_at_298_K_kJ_per_mol": {"ωB97M-V": 160.7, "PBE0-D3(BJ)": 153.7, "r²SCAN-D4": 135.9, "ωB97M(2)": 166.7, "CCSD(T)": 164.4}, "agreement": "They agree on its sign, and span 31 kJ/mol, or 19% of ωB97M-V's.", "the_same_in_plane_waves": {"rev-vdW-DF2": 138.5, "r²SCAN+rVV10": 135.4, "optB88-vdW": 138.0, "RPBE": 139.3}, "PBE0-D3(BJ)_entropy_at_298_K_and_1_bar_J_per_mol_K": -8}, "in_PBE0-D3(BJ)": {"imaginary_wavenumber_cm⁻¹": 459, "breaking": [{"bond": "C–C", "length_Å": 2.144, "PBE0_order": 0.43}, {"bond": "Al–C", "length_Å": 2.023, "PBE0_order": 0.47}], "forming": [{"bond": "Al–C", "length_Å": 2.103, "PBE0_order": 0.41}], "atoms_Å": "Al 0.000 0.000 0.000; C -1.859 -0.408 -0.486; H -1.939 -1.489 -0.661; H -2.519 -0.196 0.367; C -2.367 0.348 -1.715; H -1.723 0.088 -2.565; C -3.790 -0.057 -2.078; H -4.476 0.192 -1.262; H -4.141 0.454 -2.978; H -3.860 -1.133 -2.250; C -2.281 1.855 -1.516; H -1.253 2.184 -1.333; H -2.880 2.163 -0.654; H -2.650 2.398 -2.389; C 0.284 1.433 1.400; H 0.940 2.203 1.005; H -0.654 1.785 1.814; C 0.930 0.342 2.065; H 0.449 -0.063 2.947; C 0.541 -1.602 1.251; H 1.337 -1.939 1.904; H -0.417 -1.960 1.627; H 0.751 -2.077 0.276; C 2.427 0.316 2.067; H 2.773 1.162 2.668; H 2.814 0.443 1.055; H 2.839 -0.599 2.489; C 1.581 1.008 -2.116; H 0.846 1.069 -2.930; H 1.656 2.010 -1.668; H 2.552 0.780 -2.568; O 1.249 0.032 -1.183"}}, "forward_rate_at_300_°C": {"log10_per_s_in_100_Pa_of_N2": {"ωB97M-V": -1.9, "PBE0-D3(BJ)": -1.3, "r²SCAN-D4": 0.3, "ωB97M(2)": -2.5, "CCSD(T)": -2.3}, "in_ωB97M-V": {"at_high_pressure": {"log10_per_s": -1.9, "Arrhenius_energy_kJ_per_mol": 167, "log10_of_the_prefactor_per_s": 13.3}, "log10_of_the_share_of_10_Pa_of_this_reactant_that_this_step_alone_would_split_at_equilibrium": 0.0}}}, {"reaction": "Al(CH3CH(CH2)CH3)2(CH3O) → Al(CH3CH(CH2)CH3)(CH3O) + CH3CH(CH2)CH3", "how": "a ligand leaves the metal", "products_less_the_molecule": {"enthalpy_at_298_K_kJ_per_mol": {"ωB97M-V": 338.0, "PBE0-D3(BJ)": 310.1, "r²SCAN-D4": 297.0, "ωB97M(2)": 331.9, "CCSD(T)": 327.0}, "agreement": "They agree on its sign, and span 41 kJ/mol, or 12% of ωB97M-V's.", "the_same_in_plane_waves": {"rev-vdW-DF2": 302.5, "r²SCAN+rVV10": 297.9, "optB88-vdW": 304.2, "RPBE": 262.0}, "PBE0-D3(BJ)_entropy_at_298_K_and_1_bar_J_per_mol_K": 199}, "ceiling_on_the_forward_rate_at_300_°C": {"log10_per_s_in_100_Pa_of_N2": {"ωB97M-V": -10.3, "PBE0-D3(BJ)": -7.8, "r²SCAN-D4": -6.6, "ωB97M(2)": -9.8, "CCSD(T)": -9.3}, "in_ωB97M-V": {"at_high_pressure": {"log10_per_s": -10.3, "Arrhenius_energy_kJ_per_mol": 340, "log10_of_the_prefactor_per_s": 20.6}, "log10_of_the_share_of_10_Pa_of_this_reactant_that_this_step_alone_would_split_at_equilibrium": -8.0}}}, {"reaction": "Al(CH3CH(CH2)CH3)2(CH3O) → Al(CH3CH(CH2)CH3)(CH3CHCH2)(CH3O) + CH3", "how": "a covalent bond breaks", "products_less_the_molecule": {"enthalpy_at_298_K_kJ_per_mol": {"ωB97M-V": 333.0, "PBE0-D3(BJ)": 316.7, "r²SCAN-D4": 291.1, "ωB97M(2)": 339.7, "CCSD(T)": 331.7}, "agreement": "They agree on its sign, and span 49 kJ/mol, or 15% of ωB97M-V's.", "the_same_in_plane_waves": {"rev-vdW-DF2": 312.1, "r²SCAN+rVV10": 292.3, "optB88-vdW": 307.4, "RPBE": 272.8}, "PBE0-D3(BJ)_entropy_at_298_K_and_1_bar_J_per_mol_K": 177}, "ceiling_on_the_forward_rate_at_300_°C": {"log10_per_s_in_100_Pa_of_N2": {"ωB97M-V": -11.0, "PBE0-D3(BJ)": -9.5, "r²SCAN-D4": -7.2, "ωB97M(2)": -11.6, "CCSD(T)": -10.8}, "in_ωB97M-V": {"at_high_pressure": {"log10_per_s": -11.0, "Arrhenius_energy_kJ_per_mol": 334, "log10_of_the_prefactor_per_s": 19.5}, "log10_of_the_share_of_10_Pa_of_this_reactant_that_this_step_alone_would_split_at_equilibrium": -8.5}}}, {"reaction": "Al(CH3CH(CH2)CH3)2(CH3O) → Al(CH3CH(CH2)CH3)2 + CH3O", "how": "a ligand leaves the metal", "products_less_the_molecule": {"enthalpy_at_298_K_kJ_per_mol": {"ωB97M-V": 490.2, "PBE0-D3(BJ)": 455.8, "r²SCAN-D4": 456.3, "ωB97M(2)": 487.7, "CCSD(T)": 490.1}, "agreement": "They agree on its sign, and span 34 kJ/mol, or 7% of ωB97M-V's.", "the_same_in_plane_waves": {"rev-vdW-DF2": 459.3, "r²SCAN+rVV10": 459.9, "optB88-vdW": 462.0, "RPBE": 417.5}, "spin–orbit_shift_within_those_kJ_per_mol (only degenerate radicals' and atoms' first-order lowering)": -0.8, "PBE0-D3(BJ)_entropy_at_298_K_and_1_bar_J_per_mol_K": 166}, "ceiling_on_the_forward_rate_at_300_°C": {"log10_per_s_in_100_Pa_of_N2": {"ωB97M-V": -25.9, "PBE0-D3(BJ)": -22.8, "r²SCAN-D4": -22.9, "ωB97M(2)": -25.7, "CCSD(T)": -25.9}, "in_ωB97M-V": {"at_high_pressure": {"log10_per_s": -25.9, "Arrhenius_energy_kJ_per_mol": 491, "log10_of_the_prefactor_per_s": 18.8}, "log10_of_the_share_of_10_Pa_of_this_reactant_that_this_step_alone_would_split_at_equilibrium": -15.9}}}, {"reaction": "Al(CH3CH(CH2)CH3)2(CH3O) → Al(CH3O) + CH3CH(CH3)CH2CH2CH(CH3)CH3", "how": "an elimination", "products_less_the_molecule": {"enthalpy_at_298_K_kJ_per_mol": {"ωB97M-V": 75.3, "PBE0-D3(BJ)": 83.1, "r²SCAN-D4": 96.7, "ωB97M(2)": 71.6, "CCSD(T)": 75.7}, "agreement": "They agree on its sign, and span 25 kJ/mol, or 33% of ωB97M-V's.", "the_same_in_plane_waves": {"rev-vdW-DF2": 64.1, "r²SCAN+rVV10": 96.6, "optB88-vdW": 71.3, "RPBE": 49.2}, "PBE0-D3(BJ)_entropy_at_298_K_and_1_bar_J_per_mol_K": 149}, "saddle": "In 24 tries the learned potential found no saddle that joins these, which doesn't show that there is none. It has no rate."}], "these_channels_together": {"conditions": "10 Pa of the vapour in 100 Pa of N2. In ωB97M-V at 300 °C the fastest is Al(CH3CH(CH2)CH3)2(CH3O) → Al(CH3CH(CH2)CH3)(CH3O)(CH3) + CH3CHCH2, which has the rate of its saddle. It's for single molecules, with no oligomer counted.", "fastest_of_them_at_300_°C": "the same in every method", "log10_of_the_forward_rate_per_s": {"100 °C": {"ωB97M-V": -10.0, "PBE0-D3(BJ)": -9.0, "r²SCAN-D4": -6.5, "ωB97M(2)": -10.9, "CCSD(T)": -10.5}, "200 °C": {"ωB97M-V": -5.1, "PBE0-D3(BJ)": -4.4, "r²SCAN-D4": -2.4, "ωB97M(2)": -5.8, "CCSD(T)": -5.5}, "300 °C": {"ωB97M-V": -1.9, "PBE0-D3(BJ)": -1.3, "r²SCAN-D4": 0.3, "ωB97M(2)": -2.5, "CCSD(T)": -2.3}, "400 °C": {"ωB97M-V": 0.3, "PBE0-D3(BJ)": 0.9, "r²SCAN-D4": 2.3, "ωB97M(2)": -0.1, "CCSD(T)": 0.0}}, "spread_across_methods_in_powers_of_ten": {"100 °C": 4.3, "200 °C": 3.4, "300 °C": 2.8, "400 °C": 2.4}, "°C_at_which_the_forward_rate_reaches_0.01_per_s": {"ωB97M-V": 295, "PBE0-D3(BJ)": 275, "r²SCAN-D4": 210, "ωB97M(2)": 320, "CCSD(T)": 310}, "°C_at_which_Al(CH3CH(CH2)CH3)2(CH3O) → Al(CH3CH(CH2)CH3)(CH3O)(CH3) + CH3CHCH2_alone_would_split_1%_of_10_Pa_of_its_reactant_at_equilibrium": {"ωB97M-V": "under 25", "PBE0-D3(BJ)": "under 25", "r²SCAN-D4": "under 25", "ωB97M(2)": "under 25", "CCSD(T)": "under 25"}}, "species": [{"species": "Al(CH3CH(CH2)CH3)2(CH3O)", "spin_in_ωB97M-V": "singlet", "in_PBE0-D3(BJ)": {"ligands": [{"ligand": "CH3CH(CH2)CH3", "count": 2, "distances_Å": {"Al–C": [1.97]}, "summed_bond_order": 0.8, "intrinsic_charge_e": -0.35}, {"ligand": "CH3O", "count": 1, "distances_Å": {"Al–O": [1.701]}, "summed_bond_order": 0.81, "intrinsic_charge_e": -0.48}], "centre's_charge_e": {"intrinsic": 1.17, "Bader": 2.34}, "dipole_moment_D": 1.18, "highest_filled_level_eV": -6.88, "orbital_gap_eV": 6.57, "zero_point_energy_kJ_per_mol": 747.5, "entropy_at_298_K_J_per_mol_K": 534, "atoms_Å": "Al 0.000 0.000 0.000; C -1.237 -0.319 -1.499; H -2.171 0.222 -1.304; H -0.818 0.123 -2.411; C -1.552 -1.800 -1.750; H -2.239 -1.875 -2.602; C -0.294 -2.577 -2.108; H 0.422 -2.570 -1.276; H -0.518 -3.623 -2.332; H 0.210 -2.146 -2.975; C -2.243 -2.431 -0.550; H -3.142 -1.879 -0.271; H -1.581 -2.445 0.324; H -2.529 -3.466 -0.753; C -0.575 0.209 1.863; H -0.762 1.275 2.053; H -1.561 -0.269 1.929; C 0.349 -0.354 2.947; H -0.174 -0.300 3.911; C 0.664 -1.820 2.682; H 1.269 -2.254 3.482; H -0.249 -2.415 2.592; H 1.234 -1.928 1.751; C 1.628 0.459 3.071; H 1.408 1.504 3.303; H 2.192 0.436 2.135; H 2.268 0.067 3.865; C 2.412 0.057 -1.503; H 1.786 -0.027 -2.400; H 3.041 0.946 -1.615; H 3.070 -0.817 -1.473; O 1.663 0.145 -0.329"}}, {"species": "Al(CH3CH(CH2)CH3)(CH3O)", "spin_in_ωB97M-V": "doublet", "in_PBE0-D3(BJ)": {"ligands": [{"ligand": "CH3CH(CH2)CH3", "count": 1, "distances_Å": {"Al–C": [1.987]}, "summed_bond_order": 0.87, "intrinsic_charge_e": -0.31}, {"ligand": "CH3O", "count": 1, "distances_Å": {"Al–O": [1.699]}, "summed_bond_order": 0.85, "intrinsic_charge_e": -0.49}], "centre's_charge_e": {"intrinsic": 0.79, "Bader": 1.54}, "atoms_Å": "Al 0.000 0.000 0.000; C -0.519 0.946 1.668; H -0.734 0.159 2.403; H -1.490 1.413 1.456; C 0.459 1.970 2.245; H 0.011 2.370 3.166; C 0.672 3.138 1.294; H 1.317 3.898 1.742; H 1.149 2.799 0.370; H -0.276 3.615 1.034; C 1.784 1.325 2.623; H 2.293 0.945 1.733; H 1.637 0.492 3.315; H 2.450 2.045 3.105; C 2.169 0.081 -1.903; H 3.179 -0.233 -1.621; H 2.260 0.931 -2.586; H 1.697 -0.744 -2.448; O 1.448 0.450 -0.766"}}, {"species": "CH3CH(CH2)CH3", "spin_in_ωB97M-V": "doublet", "in_PBE0-D3(BJ)": {"bond_lengths_Å": {"C–H": [1.08, 1.09, 1.1], "C–C": [1.48, 1.52]}, "atoms_Å": "C 0.000 0.000 0.000; H -0.539 0.512 0.787; H -0.554 -0.681 -0.634; C 1.479 0.079 -0.081; H 1.898 -0.704 0.575; C 1.981 -0.205 -1.493; H 1.623 0.559 -2.188; H 3.072 -0.210 -1.528; H 1.628 -1.175 -1.850; C 1.999 1.418 0.432; H 3.091 1.441 0.431; H 1.659 1.609 1.452; H 1.643 2.235 -0.199"}}, {"species": "Al(CH3CH(CH2)CH3)2", "spin_in_ωB97M-V": "doublet", "in_PBE0-D3(BJ)": {"ligands": [{"ligand": "CH3CH(CH2)CH3", "count": 2, "distances_Å": {"Al–C": [1.987]}, "summed_bond_order": 0.85, "intrinsic_charge_e": -0.34}], "centre's_charge_e": {"intrinsic": 0.68, "Bader": 1.47}, "atoms_Å": "Al 0.000 0.000 0.000; C -1.522 0.877 0.929; H -2.450 0.508 0.472; H -1.537 0.475 1.952; C -1.544 2.407 0.959; H -0.649 2.756 1.487; C -2.757 2.932 1.717; H -2.780 2.548 2.739; H -3.681 2.617 1.224; H -2.758 4.024 1.765; C -1.507 2.980 -0.450; H -2.370 2.636 -1.027; H -1.528 4.072 -0.442; H -0.604 2.674 -0.987; C 1.762 0.878 -0.270; H 1.786 1.211 -1.318; H 2.534 0.098 -0.211; C 2.132 2.033 0.662; H 1.390 2.830 0.537; C 2.097 1.590 2.118; H 2.362 2.405 2.794; H 2.807 0.774 2.287; H 1.104 1.233 2.408; C 3.496 2.616 0.315; H 3.748 3.461 0.961; H 4.276 1.858 0.433; H 3.524 2.961 -0.721"}}, {"species": "CH3O", "spin_in_ωB97M-V": "doublet", "in_PBE0-D3(BJ)": {"bond_lengths_Å": {"C–H": [1.1, 1.11], "C–O": [1.35]}, "atoms_Å": "C 0.000 0.000 0.000; H 0.442 -0.913 -0.423; H -1.065 0.090 -0.254; H 0.047 -0.116 1.100; O 0.713 1.119 -0.273"}}, {"species": "Al(CH3CH(CH2)CH3)(CH3CHCH2)(CH3O)", "spin_in_ωB97M-V": "doublet", "in_PBE0-D3(BJ)": {"ligands": [{"ligand": "CH3CH(CH2)CH3", "count": 1, "distances_Å": {"Al–C": [1.959]}, "summed_bond_order": 0.8, "intrinsic_charge_e": -0.36}, {"ligand": "CH3CHCH2", "count": 1, "distances_Å": {"Al–C": [2.031, 2.156]}, "summed_bond_order": 0.96, "intrinsic_charge_e": -0.32}, {"ligand": "CH3O", "count": 1, "distances_Å": {"Al–O": [1.703]}, "summed_bond_order": 0.78, "intrinsic_charge_e": -0.5}], "centre's_charge_e": {"intrinsic": 1.17, "Bader": 2.33}, "atoms_Å": "Al 0.000 0.000 0.000; C 1.702 0.875 0.421; H 1.726 1.092 1.497; H 1.735 1.855 -0.070; C 2.954 0.073 0.045; H 2.947 -0.089 -1.040; C 4.228 0.832 0.390; H 4.254 1.804 -0.106; H 5.122 0.277 0.093; H 4.287 1.008 1.468; C 2.953 -1.295 0.713; H 3.842 -1.872 0.449; H 2.078 -1.887 0.423; H 2.934 -1.191 1.802; C -1.650 0.115 1.179; H -1.628 0.926 1.902; H -2.538 0.070 0.556; C -1.004 -1.127 1.540; H -1.354 -2.032 1.050; C -0.276 -1.286 2.835; H -0.980 -1.512 3.648; H 0.456 -2.094 2.801; H 0.248 -0.370 3.118; C 0.379 -0.696 -2.729; H 0.857 -1.675 -2.851; H 1.166 0.067 -2.787; H -0.290 -0.546 -3.583; O -0.345 -0.637 -1.541"}}, {"species": "CH3", "spin_in_ωB97M-V": "doublet", "in_PBE0-D3(BJ)": {"bond_lengths_Å": {"C–H": [1.08]}, "atoms_Å": "C 0.000 0.000 0.000; H 0.208 0.568 0.894; H -0.318 -1.029 0.076; H 0.110 0.460 -0.970"}}, {"species": "Al(CH3CH(CH2)CH3)(CH3O)(CH3)", "spin_in_ωB97M-V": "singlet", "in_PBE0-D3(BJ)": {"ligands": [{"ligand": "CH3CH(CH2)CH3", "count": 1, "distances_Å": {"Al–C": [1.957]}, "summed_bond_order": 0.83, "intrinsic_charge_e": -0.34}, {"ligand": "CH3", "count": 1, "distances_Å": {"Al–C": [1.953]}, "summed_bond_order": 0.82, "intrinsic_charge_e": -0.39}, {"ligand": "CH3O", "count": 1, "distances_Å": {"Al–O": [1.7]}, "summed_bond_order": 0.8, "intrinsic_charge_e": -0.49}], "centre's_charge_e": {"intrinsic": 1.22, "Bader": 2.35}, "atoms_Å": "Al 0.000 0.000 0.000; C -0.278 1.701 -0.928; H 0.459 1.730 -1.744; H -1.247 1.617 -1.442; C -0.223 3.003 -0.128; H -0.395 3.839 -0.818; C 1.147 3.204 0.504; H 1.352 2.414 1.233; H 1.937 3.185 -0.251; H 1.207 4.162 1.025; C -1.317 3.048 0.929; H -1.314 4.002 1.461; H -1.170 2.254 1.666; H -2.306 2.919 0.481; C -0.007 -1.724 -0.918; H -0.176 -1.621 -1.992; H 0.943 -2.250 -0.784; H -0.786 -2.383 -0.524; C 0.480 -1.014 2.602; H 0.463 -2.010 2.140; H -0.287 -0.994 3.383; H 1.453 -0.887 3.087; O 0.259 0.011 1.680"}}, {"species": "CH3CHCH2", "spin_in_ωB97M-V": "singlet", "in_PBE0-D3(BJ)": {"bond_lengths_Å": {"C–H": [1.08, 1.09], "C–C": [1.32, 1.49]}, "atoms_Å": "C 0.000 0.000 0.000; H 0.525 0.502 0.806; H -0.525 0.626 -0.711; C 0.003 -1.321 -0.107; H -0.538 -1.779 -0.932; C 0.697 -2.253 0.824; H 1.432 -2.864 0.292; H 1.212 -1.713 1.619; H -0.012 -2.948 1.284"}}, {"species": "Al(CH3O)", "spin_in_ωB97M-V": "singlet", "in_PBE0-D3(BJ)": {"ligands": [{"ligand": "CH3O", "count": 1, "distances_Å": {"Al–O": [1.675]}, "summed_bond_order": 0.97, "intrinsic_charge_e": -0.47}], "centre's_charge_e": {"intrinsic": 0.47, "Bader": 0.87}, "atoms_Å": "Al 0.000 0.000 0.000; C -1.488 -2.377 1.231; H -1.018 -2.689 2.169; H -1.484 -3.231 0.548; H -2.529 -2.115 1.442; O -0.812 -1.299 0.676"}}, {"species": "CH3CH(CH3)CH2CH2CH(CH3)CH3", "spin_in_ωB97M-V": "singlet", "in_PBE0-D3(BJ)": {"bond_lengths_Å": {"C–H": [1.09, 1.1], "C–C": [1.52, 1.53]}, "atoms_Å": "C 0.000 0.000 0.000; H -0.055 -0.863 0.671; H 0.755 -0.214 -0.757; H -0.963 0.086 -0.508; C 0.318 1.265 0.784; H 0.407 2.093 0.069; C -0.813 1.594 1.746; H -0.942 0.790 2.478; H -1.762 1.716 1.219; H -0.613 2.515 2.297; C 1.642 1.159 1.534; H 1.781 2.072 2.126; H 1.565 0.339 2.257; C 2.859 0.962 0.646; H 2.825 -0.025 0.172; H 2.822 1.692 -0.171; C 4.199 1.105 1.363; H 4.222 2.099 1.827; C 5.345 1.024 0.366; H 6.311 1.167 0.857; H 5.364 0.044 -0.120; H 5.248 1.780 -0.415; C 4.374 0.068 2.462; H 4.313 -0.944 2.049; H 3.611 0.158 3.237; H 5.349 0.170 2.944"}}], "relaxed_again_in_plane_waves": {"method": "From the same search, relaxed in rev-vdW-DF2 with the spin held, and with vibrations by finite differences. Its entropy is harmonic, at 1 bar, with softer modes raised to 50 cm⁻¹.", "species": [{"species": "Al(CH3CH(CH2)CH3)2(CH3O)", "in_rev-vdW-DF2": {"spin": "singlet", "entropy_at_298_K_J_per_mol_K": 557, "wavenumbers_cm⁻¹_(imaginary_as_negative)": "17 30 46 54 65 86 99 116 124 185 224 236 242 245 261 271 322 346 365 380 402 464 555 633 641 668 739 787 802 898 898 930 936 941 941 991 999 1006 1054 1112 1145 1148 1157 1161 1163 1169 1184 1188 1293 1304 1311 1319 1346 1353 1365 1369 1390 1396 1428 1432 1436 1440 1441 1444 1448 1450 1453 1455 1458 2878 2885 2890 2907 2908 2909 2915 2918 2925 2930 2939 2946 2954 2973 2976 2982 2986 2996 3001 3003 3005"}}]}, "run_times": ["search over shapes, conformers and spins, with the learned potential OrbMol-v2, 4 runs (26 to 32 atoms): 85 to 195 s each on 16 vCPUs (AMD EPYC).", "rev-vdW-DF2 relaxations and vibrations in plane waves, in the DFT code (32 atoms): 2,143 s on 16 vCPUs (AMD EPYC).", "single points in four functionals in plane waves, in the DFT code, 7 runs (23 to 32 atoms): 86 to 195 s each on 16 vCPUs (AMD EPYC, Intel Xeon).", "PBE0-D3(BJ) relaxations and vibrations, in the DFT code, 2 runs (28 to 32 atoms): 191 to 446 s each on 16 vCPUs (AMD EPYC).", "single points in four functionals, with PBE0's charges and bond orders, in the DFT code, 3 runs (28 to 32 atoms): 86 to 155 s each on 16 vCPUs (AMD EPYC).", "survey of the ways to fall apart, with the learned potential OrbMol-v2 (32 atoms): 98 s on 16 vCPUs (AMD EPYC).", "CCSD(T) in a triple-zeta basis, and MP2 in a quadruple-zeta one, in the DFT code, 3 runs (28 to 32 atoms): 44 to 52 s each on one H200.", "search over shapes, conformers and spins, with the learned potential OrbMol-v2, 7 runs (4 to 23 atoms): 16 to 145 s each on 4 vCPUs (AMD EPYC, Intel Xeon).", "PBE0-D3(BJ) relaxations and vibrations, in the DFT code, 4 runs (19 to 27 atoms): 87 to 463 s each on 8 vCPUs (AMD EPYC).", "single points in four functionals, with PBE0's charges and bond orders, in the DFT code, 4 runs (19 to 27 atoms): 68 to 200 s each on 8 vCPUs (AMD EPYC).", "CCSD(T) in a triple-zeta basis, and MP2 in a quadruple-zeta one, in the DFT code, in which at least one calculation stopped for want of memory (19 atoms): 113 s on 16 vCPUs (AMD EPYC).", "CCSD(T) in a triple-zeta basis, and MP2 in a quadruple-zeta one, in the DFT code, 3 runs (19 to 26 atoms): 231 to 709 s each on 32 vCPUs (AMD EPYC).", "single points in four functionals in plane waves, in the DFT code, 6 runs (4 to 19 atoms): 65 to 226 s each on 8 vCPUs (AMD EPYC).", "PBE0-D3(BJ) relaxations and vibrations, in the DFT code, 5 runs (4 to 13 atoms): 8 to 60 s each on 4 vCPUs (AMD EPYC).", "single points in four functionals, with PBE0's charges and bond orders, in the DFT code, 5 runs (4 to 13 atoms): 8 to 45 s each on 4 vCPUs (AMD EPYC).", "CCSD(T) in a triple-zeta basis, and MP2 in a quadruple-zeta one, in the DFT code, 2 runs (9 to 13 atoms): 7 to 86 s each on 8 vCPUs (AMD EPYC).", "CCSD(T) in a triple-zeta basis, and MP2 in a quadruple-zeta one, in the DFT code (27 atoms): 54 s on one H100.", "single points in four functionals in plane waves, in the DFT code, in which at least one calculation stopped for want of memory, 3 runs (23 to 27 atoms): 64 to 126 s each on 8 vCPUs (AMD EPYC).", "CCSD(T) in a triple-zeta basis, and MP2 in a quadruple-zeta one, in the DFT code, 3 runs (4 to 6 atoms): 4 to 20 s each on 4 vCPUs (AMD EPYC).", "search for a saddle point, with the learned potential OrbMol-v2, 6 runs (32 atoms): 529 to 996 s each on 16 vCPUs (AMD EPYC).", "PBE0-D3(BJ) saddle search and vibrations, in the DFT code (32 atoms): 120 s on 16 vCPUs (AMD EPYC)."]}